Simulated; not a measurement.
{"formula": "InI2Br", "space_group": "P1", "property": "refractive index and optical absorption", "method": {"name": "r²SCAN+rVV10 by independent particles, moved to HSE06's gap, without excitons, local fields, phonons or spin–orbit coupling", "program": "dft", "known_error": "In our tests on 54 crystals with direct gaps over 1.2 eV, it missed the refractive index measured below the gap by 3% on average, while Abbe numbers were about a quarter too high, and absorption near the edge was often only half the measured."}, "notes": ["Local fields would lower the index and the absorption most for light polarised perpendicular to its layers. In our tests on four layered semiconductors, that index less the one within the layers was 0.2 to 0.6 too high, so a large birefringence may be half the real one, and a small one many times too small or of the wrong sign. If p, d or f levels of I form a band edge, spin–orbit coupling mixes them, which can brighten a weak or forbidden transition, though not one that parity forbids, and can shrink the spread between polarisations.", "The onsets share the error of HSE06's gap. In our tests on 31 oxides and halides of Zn, Cd, Ga, In, Ge, Sn or Sb, HSE06's gap was nearly always narrower than the measured one, by 0.55 eV on average.", "Coordinates of k are in the reciprocal axes of the conventional cell.", "The remaining notes are on the crystal's structure and ground state.", "The gap of a halide in r²SCAN+rVV10 is typically 25 to 35% too narrow, by our tests.", "With spin–orbit coupling a gap in r²SCAN+rVV10 is usually too narrow, so it needn't be nearer the real one than the gap without."], "caution": "Some of these results are doubtful; see the notes after them.", "values": {"refractive_index_at_long_wavelengths": 2.21, "electronic_permittivity": 4.89, "refractive_index_at_589_nm": 2.36, "refractive_index_at_589_nm_by_polarisation": {"at 54° from c": 2.31, "at 25° from a": 2.37, "at 34° from b": 2.39}, "birefringence_at_long_wavelengths": 0.06, "birefringence_at_589_nm": 0.074, "abbe_number": null, "onset_of_direct_absorption_at_1_per_μm_eV": 2.86, "onset_above_band_gap_eV": 0.24, "onset_of_direct_absorption_at_10_per_μm_eV": 3.17, "direct_absorption_at_589_nm_per_μm": 0, "efficiency_of_an_ideal_solar_cell_0.5_μm_thick_by_direct_absorption_percent": 5.8}, "structure": {"cell": {"a": 7.039, "b": 7.13, "c": 7.801, "alpha": 90.75, "beta": 115.87, "gamma": 119.44}, "sites": [["In", "1a", 0, 0, 0], ["In", "1a", 0.3375, 0.672, 0.0024], ["I", "1a", 0.1727, 0.2543, 0.752], ["I", "1a", 0.1819, 0.4188, 0.2574], ["I", "1a", 0.5007, 0.9197, 0.75], ["I", "1a", 0.8394, 0.5889, 0.7479], ["Br", "1a", 0.4522, 0.0467, 0.2334], ["Br", "1a", 0.8189, 0.7771, 0.2317]], "relaxed_in": "r²SCAN+rVV10", "starting_structure": "a calculated one from the Materials Project"}, "ground_state": {"method": "r²SCAN+rVV10", "program": "dft", "energy_above_hull_meV_per_atom": 8, "magnetic_order": "none"}, "notes_on_the_results": {"notes": ["Every transition is moved up by 0.57 eV, which makes the least direct gap 2.74 eV, as in HSE06. The band gap in HSE06 is 2.62 eV, and without phonons nothing is absorbed between the two.", "The transition across r²SCAN+rVV10's least direct gap, at the zone-boundary point k = (0, 0, 0.5), is weak: its Kane energy 2|p|²/m is 0.02 eV, as a mean over polarisations. The first transition at that point whose mean Kane energy is 1 eV or more lies 2.88 eV higher.", "Some polarisation reaches 1 per μm at 2.83 eV, and at 2.93 eV all of them do, a spread of 0.09 eV. The first polarisation lies at 10° from a and the last at 29° from c, 89° apart.", "Up to 10 eV, the mean ε₂, smoothed by 0.1 eV, has peaks of 3.8 at 3.5 eV, 3.5 at 5.2 eV and 7.7 at 6.9 eV.", "The mean index rises by 0.1527 from 656 to 486 nm, for an Abbe number of 8.9, which doesn't count, since the crystal absorbs at or near those wavelengths.", "Sunlight (AM1.5G) offers 4.8 mA/cm² above the band gap of 2.62 eV, of which a film 500 nm thick on a mirror, with no reflection at its front, absorbs 2.8 by direct transitions. With only the radiative loss of a perfect absorber with that gap, a film's efficiency would be 5.8%.", "Spin–orbit coupling, which is left out, narrows the least direct gap by 0.33 eV, and may move the onsets by as much. A solar cell's efficiency could be far from this one."]}, "run_times": {"this_property": ["HSE06 single point with band energies (8 atoms, 48 k-points, bands at 7 k-points): 32 s on 16 vCPUs (AMD EPYC).", "r²SCAN+rVV10 single point with independent-particle optics (8 atoms, 60 k-points, 104 bands, k·p interpolation between the k-points): 2.1 min on 4 vCPUs (Intel Xeon).", "r²SCAN+rVV10 single point with independent-particle optics (8 atoms, 60 k-points, 1 k-point for the optics, 18 empty bands): 85 s on 4 vCPUs (Intel Xeon).", "Together these used 23 vCPU-minutes."]}}